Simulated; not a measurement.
{"material": "amorphous Al₅₅Hf₄₅ oxynitride with 46% N", "nominal_atomic_percent": {"Al": 22.89, "Hf": 18.73, "N": 26.85, "O": 31.52}, "how_its_cells_were_made": "The learned potential PET-MAD-S 1.6 cooled 6 melts of about 101 atoms (starting temperature 3600 to 4500 K) at 80 to 98 K/ps, with its pressure corrected to DFT's, to 45% of their starting temperature, and then to 300 K in a few ps. VASP, in r²SCAN+rVV10 without spin, then relaxed each glass's atoms and volume at 0 K. Springs kept the hot anions from pairing. So fast a quench leaves more disorder than a real glass has, and the composition may really crystallise or unmix.", "cell": "Number 2 of 6. One cell's values scatter about the glass's.", "atoms_in_the_cell": {"Al": 23, "Hf": 19, "N": 27, "O": 32}, "structure": {"method": "A learned potential's quench, last relaxed in r²SCAN+rVV10 by our DFT code.", "cubic_cell_side_angstrom": 10.639, "positions_angstrom": {"Al": [[1.14, 0.63, 4.32], [8.45, 9.13, 0.82], [10.21, 5.41, 7.35], [6.04, 10.4, 2.32], [3.63, 6.89, 1.17], [5.23, 4.33, 3.6], [7.9, 8.61, 4.36], [1.71, 10.43, 8.24], [6.1, 7.51, 9.73], [9.7, 10.5, 9.16], [2.14, 5.26, 8.26], [6.25, 2.55, 9.13], [4.98, 9.95, 5.04], [3.34, 8.49, 9.09], [9.79, 5.02, 10.38], [3.28, 7.54, 6.67], [3.61, 2.38, 8.33], [10.52, 8.61, 3.33], [7.79, 7.53, 6.97], [8.53, 3.42, 7.38], [7.87, 1.21, 0.25], [7.97, 5.27, 4.86], [4.33, 10.63, 10.23]], "Hf": [[8.32, 1.83, 3.48], [6.32, 10.33, 8.07], [5.39, 7.21, 4.16], [10.57, 3.17, 5.27], [6.08, 4.56, 0.64], [5.79, 2.41, 5.81], [0.47, 1.77, 1.12], [2.83, 9.56, 2.53], [10.61, 5.04, 2.72], [0.63, 7.71, 0.16], [0.5, 8.43, 6.35], [2.36, 6.34, 3.81], [0.57, 2.63, 8.38], [3.9, 1.83, 2.51], [9.09, 0.26, 6.22], [8.01, 6.66, 1.87], [2.91, 3.71, 5.41], [2.0, 4.36, 0.37], [5.37, 5.14, 7.82]], "N": [[9.11, 4.59, 6.08], [9.86, 9.06, 10.28], [2.31, 8.81, 7.57], [4.18, 5.54, 4.64], [0.85, 5.83, 9.56], [6.73, 6.63, 8.21], [2.27, 5.76, 1.73], [1.34, 4.47, 4.12], [5.14, 9.07, 9.31], [0.11, 3.81, 0.88], [7.59, 9.39, 6.78], [4.92, 1.31, 9.09], [7.92, 0.6, 9.12], [9.81, 2.11, 7.06], [4.33, 2.78, 4.29], [4.23, 3.42, 6.95], [10.61, 10.1, 7.53], [1.12, 4.34, 7.0], [0.18, 1.24, 9.88], [6.77, 3.27, 7.53], [3.65, 6.33, 8.01], [7.27, 6.97, 5.19], [3.77, 7.77, 2.81], [9.97, 0.99, 4.44], [4.36, 10.63, 1.45], [6.24, 9.28, 3.8], [8.78, 8.5, 2.58]], "O": [[7.6, 1.47, 5.38], [9.73, 7.13, 7.14], [9.55, 3.39, 3.48], [9.98, 6.41, 1.05], [2.55, 2.57, 1.09], [6.35, 1.42, 2.89], [4.5, 8.34, 5.68], [6.75, 3.95, 4.51], [1.71, 2.01, 5.25], [2.68, 10.19, 9.72], [9.57, 8.96, 5.01], [8.02, 5.11, 0.45], [9.48, 4.27, 8.74], [6.95, 2.69, 0.13], [1.73, 0.86, 2.63], [5.07, 6.4, 0.21], [1.29, 9.47, 4.38], [9.11, 1.42, 1.56], [2.58, 3.67, 9.15], [7.32, 7.84, 0.33], [0.41, 6.94, 3.57], [3.73, 0.04, 4.01], [1.91, 7.02, 5.72], [7.22, 10.38, 1.01], [5.26, 4.12, 9.54], [2.74, 7.84, 10.62], [8.79, 5.64, 3.36], [5.31, 0.47, 6.35], [1.0, 8.86, 1.87], [6.19, 5.85, 2.59], [2.16, 1.46, 7.84], [4.9, 3.66, 1.95]]}}, "density": {"method": "The volume that VASP's r²SCAN+rVV10 gave after the learned potential's quench.", "known_error": "It was 4% from the measured density (root mean square) in 45 oxide glasses and dense films.", "g_per_cm3": 6.76}, "thermal_conductivity": {"method": "Calculated by the harmonic theory of Allen and Feldman, in r²SCAN+rVV10 without spin, by our plane-wave PAW DFT code. That relaxed the cell's atoms again at its volume, to 0.003 eV/Å, and found its force constants by perturbation theory, at 500 eV and Γ. They were interpolated to 4×4×4 wavevectors, with the long-ranged forces of the Born charges. A mode's diffusivity sums its couplings to the others by the heat flux, and we gave that sum's delta function a Gaussian's standard deviation of 1.4 meV, which is four spacings of the lower half of the modes. The modes have Bose–Einstein statistics, and the structure is frozen at every temperature. Anharmonicity, the long free paths of sound waves, any electrons' heat and a film's interfaces are left out.", "known_error": "It usually reads low, and it failed its check on films. For about 55 bulk oxide glasses at room temperature, it gave a median 0.8 of the measured value, and 0.65 to 1.1 for eight in ten. About a quarter of those were measured as diffusivities, which we multiplied by our own heat capacities. For 19 oxide and nitride films the median was 0.8 too, but that range was 0.5 to 1.6, and it predicted the changes between one laboratory's films no better than assuming none. In–Zn and In–Ga–Zn oxides read 0.45 to 0.75, and no oxide of Hf or Zr could be checked. Other temperatures are nearly unchecked, and the cold values can be much lower still, as Si₃N₄'s was at 100 K.", "at_300_k_w_per_m_k": 0.833, "along_x_y_and_z_at_300_k_w_per_m_k": [0.867, 0.816, 0.817], "by_temperature_w_per_m_k": {"100 K": 0.348, "150 K": 0.513, "200 K": 0.648, "250 K": 0.754, "300 K": 0.833, "400 K": 0.938, "500 K": 0.999, "600 K": 1.04}}, "dielectric_response": {"method": "Perturbation theory in r²SCAN+rVV10 by our DFT code, on a shifted 2×2×2 mesh, with the ions' part from the harmonic modes at Γ. One soft mode can dominate that part in a cell.", "known_error": "These weren't themselves checked against measurements. In 356 oxide cells both constants were a median 2% above those of a method in VASP, whose static constant erred by about 25% against measured oxides. That one was 1.6 to 1.8 times too high for five of nine films with much La or Zr, and only 0.4 to 0.6 of the four highest measured constants, those of Nb₂O₅, SrTa₂O₆, LaLuO₃ and a bismuth borate.", "electronic_dielectric_constant": 4.72, "static_dielectric_constant": 17.5, "mean_born_charges_e": {"Al": 2.82, "Hf": 4.71, "N": -2.88, "O": -2.39}}, "run_times": ["r²SCAN+rVV10 relaxation, perturbation theory with a field and Allen–Feldman sums in our DFT code (101 atoms): 629 s on 16 vCPUs (AMD EPYC)."]}